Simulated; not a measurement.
{"formula": "Y4C7", "space_group": "P2_1/c", "property": "point defect", "of": {"defect": "C vacancy", "site": ["C", "4e", 0.2084, 0.1169, 0.95]}, "method": {"name": "r²SCAN supercell at one k-point, searched from several starting structures in PBEsol, corrected for its size, and set against HSE06's band edges", "program": "VASP 6.6.1, with our DFT code for the band edges and the permittivity, and pydefect 0.10.1 for the correction"}, "notes": ["The remaining notes are on the crystal's structure and ground state.", "In an intermetallic compound, boride, carbide or silicide of a transition metal, the gap in r²SCAN can be too wide as well as too narrow."], "caution": "Some of these results are doubtful; see the notes after them.", "structure": {"cell": {"a": 3.708, "b": 12.607, "c": 13.778, "beta": 98.74}, "sites": [["Y", "4e", 0.1247, 0.0392, 0.3817], ["Y", "4e", 0.1326, 0.1959, 0.7896], ["Y", "4e", 0.2642, 0.7373, 0.4924], ["Y", "4e", 0.3008, 0.015, 0.1077], ["C", "4e", 0.1674, 0.6405, 0.3243], ["C", "4e", 0.2084, 0.1169, 0.95], ["C", "4e", 0.2456, 0.1101, 0.5484], ["C", "4e", 0.3033, 0.6515, 0.243], ["C", "4e", 0.3749, 0.671, 0.1521], ["C", "4e", 0.4099, 0.5837, 0.7714], ["C", "4e", 0.4147, 0.1043, 0.6396]], "relaxed_in": "r²SCAN", "starting_structure": "a calculated one from the Materials Project"}, "values": {"host_band_gap_eV": 1.18, "stable_charges": [3, 2, 1], "further_charges_may_be_stable": true, "transition_levels": [{"charges": "+3/+2", "above_valence_band_eV": 0.31, "below_conduction_band_eV": 0.87}, {"charges": "+2/+1", "above_valence_band_eV": null, "below_conduction_band_eV": null}], "formation_energy_with_fermi_level_at_valence_band_top_eV": {"+3": -1.47, "+2": -1.16, "+1": null}, "formation_energy_with_fermi_level_in_mid_gap_eV": 0.02, "growth_for_these_energies": {"favours_the_defect": "most", "chemical_potentials_from_elements_at_0_K_eV": {"C": -0.32}, "in_equilibrium_with": ["solid Y₃C₄ from the Materials Project"]}, "opposite_growth": {"chemical_potentials_from_elements_at_0_K_eV": {"C": 0.0}, "in_equilibrium_with": ["elemental C"], "adds_to_formation_energy_eV": 0.32}, "unpaired_electrons": {"+3": 1, "+2": 0}, "capture_of_a_carrier": {"charge_before": 3, "captures": "electron", "zero_phonon_line_eV": 0.87, "relaxation_energy_eV": 0.29, "mean_phonon_energy_meV": 44, "huang_rhys_factor": 6.6, "classical_barrier_to_nonradiative_capture_eV": 0.3, "emission_peak_if_radiative_eV": 0.59, "emission_width_at_300_K_eV": 0.32}}, "ground_state": {"method": "r²SCAN", "program": "our DFT code", "energy_above_hull_meV_per_atom": 0, "magnetic_order": "none"}, "notes_on_the_results": {"notes": ["Charges from +4 to −2 were calculated, in a supercell of 132 atoms whose images lie 11.1 Å apart. There, at one mean-value k-point, away from Γ, VASP relaxed 14 defect structures with PBEsol, and then, with r²SCAN, the best at each charge that the defect held. A relaxation stops, often at its first step in the second functional, once it is predicted to gain under 4 meV more in the first or 8 meV in the second, and that gain is counted. One that runs out of steps may have up to 50 meV left. The size correction (after Kumagai and Oba) uses a static permittivity of 27 to 36 by axis. Of three sites it is on the one that is lowest at a charge of 0, by 0.28 and 0.55 eV in PBEsol. Its other charges were started only there, and on another site its levels may differ. Of the seven sites that C has, only three were calculated.", "Aligned by the mean electrostatic potential, HSE06's valence-band top lies 0.28 eV below r²SCAN's, and its conduction-band bottom 0.06 eV above r²SCAN's, whose gap is 0.85 eV with the supercell's settings. Unless it is said below, a deep level stays put while those edges move, so its depth changes by that edge's shift.", "The level (+2/+1) isn't settled: at a charge of +1, its electron might trap itself in so polar a crystal, and no distortion that would trap it was calculated. It isn't known whether the defect can turn negative.", "At a charge of +2, its 6 nearest Y (at first 2.40 to 2.67 Å away) move about 0.15 Å outwards. At a charge of +3, with one unpaired electron and 62% of the atoms' spin on five Y, its 6 nearest Y (at first 2.40 to 2.67 Å away) move about 0.25 Å outwards.", "At a charge of +3 the defect can capture an electron from the conduction-band bottom, which frees 0.87 eV. The atoms then move, by 1.7 amu^½ Å in mass-weighted distance, and give 0.29 eV to phonons, so the emission peaks at 0.59 eV. Of that relaxation, 0.11 eV is the correction for the cell's size, mostly for the ions' polarisation beyond it. The motion and its forces are only those within the cell. By the forces that set off that motion, the phonons' mean energy is 44 meV, and so the Huang–Rhys factor is 6.6. That makes the band 0.27 eV wide at half its height in the cold, and 0.32 eV at 300 K. The two states' parabolas cross 0.30 eV up, which is the classical barrier to capture without light. Any error in HSE06's gap passes into these energies. Stiff modes rule the phonons' mean energy, so the Huang–Rhys factor is a lower bound. In our tests in GaN, this method's emission peaks were 0.15 to 0.9 eV too low.", "These further numbers aren't settled. With a calculated band mass of 0.8 free-electron masses, a hydrogen-like model would bind the electron at a charge of +1 by roughly 0.042 eV.", "A separate search, for the crystal's doping limits, found this defect lower, with a formation energy at the valence-band top of 2.13 eV at a charge of −1 and 3.35 eV at −2, though perhaps on another site. So a stable charge or a level may be missing or wrong here. Whether a charge more negative than +1 is stable isn't known, since that turns on an energy that this method can't give.", "These numbers aren't settled, and are only for information. With the Fermi level at the valence-band top, the formation energy came out at −1.07 eV at a charge of +4, −0.02 eV or less at +1 and 1.16 eV or less at 0. A bound isn't a run's energy, but that of the next charge with a weakly bound carrier added.", "With the Fermi level less than 0.58 eV above the valence-band top its energy is below zero, so it would form until it had pushed the Fermi level back."], "on_the_method": {"known_error": "This sort of defect wasn't checked systematically, but donors' levels deeper than 0.1 eV were 0.4 eV from measured ones on average, and anion vacancies' 0.6 eV; formation energies were 0.5 eV off for Schottky and Frenkel pairs, nearly all in halides, and a like calculation of neutral oxygen vacancies was 0.8 eV off."}}, "run_times": {"this_property": ["Our DFT code, r²SCAN single point (44 atoms, 16 k-points): 45 s on 4 vCPUs (Intel Xeon Platinum 8259CL).", "Our DFT code, HSE06 single point with band energies (44 atoms, 28 k-points, bands at 6 k-points): 8.2 min on 32 vCPUs (AMD EPYC).", "Our DFT code, r²SCAN single point with band energies (44 atoms, 32 k-points, bands at 4 k-points): 17 s on 16 vCPUs (AMD EPYC).", "Our DFT code, r²SCAN DFPT Γ-point phonons, permittivity and Born charges with their ground state (44 atoms, 40 k-points, further k-points of its own for the field's response): 7.5 min on 16 vCPUs (AMD EPYC).", "pydefect, finite-size charge corrections, 16 runs: 2 to 4 s each on 4 vCPUs, summing to 48 s.", "Its runs, timed or not, include those on the perfect crystal, and any on an element, but not those behind its hull of competing phases."]}}